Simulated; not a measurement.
{"formula": "C2H6FeO6", "space_group": "P2_1/c", "property": "band gap and magnetic moments under pressure", "method": {"name": "r²SCAN+U+rVV10 (U = 2.5 eV on Fe), from cells of slightly less and more volume with the shape and atoms relaxed, at 0 K", "program": "dft", "known_error": "In our tests of r²SCAN on nine mostly stiff crystals without moments, the gap's dE/d ln V was on average 1.0 eV from the measured one and its dE/dP 7 meV per GPa, though a soft crystal's error per GPa can be many times that, and those tests say nothing of a magnet's slopes."}, "notes": ["The remaining notes are on the crystal's structure and ground state.", "In our tests on oxides, the gap in r²SCAN with a U missed measured ones by 0.5 eV on average, and was about as often too wide as too narrow.", "r²SCAN+U+rVV10 can choose the wrong magnetic order, or give one to a crystal that really has none."], "structure": {"cell": {"a": 8.694, "b": 6.988, "c": 9.36, "beta": 97.47}, "sites": [["Fe", "2a", 0, 0, 0], ["Fe", "2d", 0.5, 0, 0.5], ["H", "4e", 0.0396, 0.1486, 0.2765], ["H", "4e", 0.1658, 0.0423, 0.6221], ["H", "4e", 0.2057, 0.0972, 0.2328], ["H", "4e", 0.2623, 0.6224, 0.4491], ["H", "4e", 0.293, 0.0977, 0.9786], ["H", "4e", 0.4101, 0.7458, 0.7449], ["C", "4e", 0.1678, 0.6002, 0.0724], ["C", "4e", 0.4748, 0.2003, 0.2113], ["O", "4e", 0.0576, 0.7123, 0.0875], ["O", "4e", 0.0965, 0.1172, 0.1947], ["O", "4e", 0.2232, 0.007, 0.9229], ["O", "4e", 0.2805, 0.6411, 0.0053], ["O", "4e", 0.4056, 0.0906, 0.2875], ["O", "4e", 0.4189, 0.2469, 0.5861]], "relaxed_in": "r²SCAN+U+rVV10 (U = 2.5 eV on Fe)", "starting_structure": "a calculated one from the Materials Project"}, "values": {"gap_slope_with_pressure_meV_per_GPa": null, "gap_slope_with_log_volume_eV": null, "least_direct_gap_slope_with_log_volume_eV": null, "log_moment_slope_with_log_volume": null, "hydrostatic_bulk_modulus_GPa": null}, "ground_state": {"method": "r²SCAN+U+rVV10", "program": "dft", "energy_above_hull_meV_per_atom": 84, "band_gap_eV": 2.91, "magnetic_order": "antiferromagnetic"}, "notes_on_the_results": {"notes": ["Under pressure the structure rearranges, with atoms moving by up to 0.13 Å, so the numbers that follow may be far off, and don't count as results. With 2% less and more volume (steps of 0.02 in ln V), and the shape and atoms relaxed, in the same magnetic order, the pressure changes by +0.56 and −0.53 GPa, which is a bulk modulus of 27.2 GPa. Each 1% of volume changes a by 0.18%, b by 0.56% and c by 0.23%, and the angles too. The r²SCAN+U+rVV10 gap changes by −56 meV when squeezed and by +54 meV when stretched, so dE/d ln V is 2.75 eV and dE/dP is −101.2 meV per GPa. The gap stays direct, so the least direct gap has nearly the same slope. The integral of the spin density's size, which is 0.27 μB per atom, changes by −0.03% when squeezed and by +0.02% when stretched, so d ln m/d ln V is 0.01."]}, "run_times": {"this_property": ["r²SCAN+U+rVV10 relaxation in a fixed cell, 9 runs (60 atoms, 72 k-points, spin-polarised): from 3.1 min (4 steps) to 9.5 min (7 steps) on 16 vCPUs (AMD EPYC), summing to 50 min.", "r²SCAN+U+rVV10 single point with band energies, 3 runs (60 atoms, 72 k-points, spin-polarised): from 1.8 min (bands at 48 k-points) to 1.9 min (bands at 50 k-points) on 16 vCPUs (AMD EPYC), summing to 5.7 min.", "Together these used 15 vCPU-hours."]}}